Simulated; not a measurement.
{"material": "amorphous Ta₅₉Y₂₂La₁₉ oxide", "nominal_atomic_percent": {"La": 6.15, "O": 67.64, "Ta": 19.09, "Y": 7.12}, "how_its_cells_were_made": "The learned potential PET-MAD-S 1.6 cooled 6 melts of about 99 atoms (starting temperature 3900 to 4400 K) at 86 to 98 K/ps, with its pressure corrected to DFT's, to 45% of their starting temperature, and then to 300 K in a few ps. VASP, in r²SCAN+rVV10 without spin, then relaxed each glass's atoms and volume at 0 K. Springs kept the hot anions from pairing. So fast a quench leaves more disorder than a real glass has, and the composition may really crystallise or unmix.", "cell": "Number 6 of 6. One cell's values scatter about the glass's.", "atoms_in_the_cell": {"La": 6, "O": 67, "Ta": 19, "Y": 7}, "structure": {"method": "A learned potential's quench, last relaxed in r²SCAN+rVV10 by our DFT code.", "cubic_cell_side_angstrom": 11.238, "positions_angstrom": {"La": [[5.66, 10.16, 6.92], [0.96, 5.56, 9.66], [7.4, 0.2, 10.85], [10.48, 6.88, 2.3], [6.4, 9.98, 3.23], [3.73, 2.24, 5.73]], "O": [[2.45, 7.73, 1.19], [4.05, 11.14, 5.38], [3.79, 10.14, 11.14], [7.45, 9.76, 5.28], [4.79, 3.65, 7.4], [6.56, 1.08, 6.44], [10.17, 10.57, 5.61], [1.37, 0.32, 4.83], [4.77, 8.72, 4.78], [6.1, 1.73, 1.07], [8.87, 8.31, 0.93], [8.96, 2.28, 0.21], [10.73, 0.04, 2.83], [8.45, 3.85, 9.38], [3.59, 2.56, 2.85], [6.59, 7.53, 2.46], [1.25, 10.77, 7.78], [4.38, 5.96, 2.87], [8.82, 1.12, 8.86], [9.71, 10.55, 11.11], [10.9, 1.82, 6.34], [5.67, 4.57, 9.76], [10.4, 4.66, 6.24], [1.19, 9.33, 10.12], [10.91, 6.6, 11.19], [6.4, 2.04, 9.73], [1.86, 3.47, 5.35], [9.67, 6.32, 8.41], [2.75, 4.98, 0.75], [6.19, 1.11, 3.63], [4.26, 0.99, 8.03], [11.22, 8.99, 1.47], [8.86, 1.56, 4.44], [3.76, 8.8, 8.68], [2.22, 8.88, 6.2], [2.83, 9.91, 3.01], [0.77, 7.7, 8.1], [0.15, 2.53, 3.41], [8.64, 7.56, 6.14], [1.87, 1.05, 0.46], [3.39, 5.81, 9.42], [10.68, 3.7, 8.54], [8.03, 3.43, 6.41], [3.73, 6.35, 6.27], [0.72, 3.36, 10.94], [7.56, 5.7, 1.01], [1.85, 2.59, 8.13], [7.4, 5.68, 7.63], [6.29, 9.29, 0.49], [7.96, 10.98, 1.86], [0.05, 1.17, 9.5], [6.27, 7.95, 7.77], [7.06, 3.81, 2.75], [1.42, 5.21, 7.4], [5.2, 7.11, 11.0], [5.99, 10.25, 9.31], [5.2, 4.17, 1.06], [8.74, 5.94, 3.6], [9.24, 9.2, 8.3], [1.02, 5.26, 2.61], [7.82, 7.54, 9.97], [3.49, 2.87, 10.22], [8.96, 8.98, 3.24], [2.46, 7.08, 4.06], [6.13, 6.08, 4.78], [5.6, 3.22, 4.7], [10.89, 7.88, 4.72]], "Ta": [[4.4, 6.92, 4.65], [9.03, 4.63, 7.61], [9.3, 8.97, 5.08], [2.59, 10.18, 4.81], [0.73, 3.53, 6.81], [1.89, 9.17, 8.36], [4.83, 2.49, 8.89], [1.68, 2.02, 10.09], [5.48, 2.61, 2.59], [9.74, 2.41, 9.78], [8.15, 7.56, 7.98], [7.22, 7.54, 0.53], [4.39, 5.32, 10.95], [7.05, 5.72, 3.12], [9.67, 10.19, 1.75], [7.2, 2.22, 5.21], [10.73, 1.19, 4.46], [4.92, 9.09, 10.25], [2.59, 6.29, 2.25]], "Y": [[1.64, 3.08, 1.97], [5.19, 5.81, 7.83], [1.17, 6.87, 5.99], [10.36, 11.22, 7.71], [1.89, 9.98, 1.02], [7.14, 3.63, 0.05], [10.3, 8.47, 10.32]]}}, "density": {"method": "The volume that VASP's r²SCAN+rVV10 gave after the learned potential's quench.", "known_error": "It was 4% from the measured density (root mean square) in 45 oxide glasses and dense films.", "g_per_cm3": 6.98}, "thermal_conductivity": {"method": "Calculated by the harmonic theory of Allen and Feldman, in r²SCAN+rVV10 without spin, by our plane-wave PAW DFT code. That relaxed the cell's atoms again at its volume, to 0.003 eV/Å, and found its force constants by perturbation theory, at 500 eV and Γ. They were interpolated to 4×4×4 wavevectors, with the long-ranged forces of the Born charges. A mode's diffusivity sums its couplings to the others by the heat flux, and we gave that sum's delta function a Gaussian's standard deviation of 1 meV, which is four spacings of the lower half of the modes. The modes have Bose–Einstein statistics, and the structure is frozen at every temperature. Anharmonicity, the long free paths of sound waves, any electrons' heat and a film's interfaces are left out.", "known_error": "It usually reads low, and it failed its check on films. For about 55 bulk oxide glasses at room temperature, it gave a median 0.8 of the measured value, and 0.65 to 1.1 for eight in ten. About a quarter of those were measured as diffusivities, which we multiplied by our own heat capacities. For 19 oxide and nitride films the median was 0.8 too, but that range was 0.5 to 1.6, and it predicted the changes between one laboratory's films no better than assuming none. In–Zn and In–Ga–Zn oxides read 0.45 to 0.75, and no oxide of Hf or Zr could be checked. Other temperatures are nearly unchecked, and the cold values can be much lower still, as Si₃N₄'s was at 100 K.", "cautions": ["Some of these results are doubtful; see the notes after them."], "at_300_k_w_per_m_k": 0.674, "along_x_y_and_z_at_300_k_w_per_m_k": [0.68, 0.602, 0.739], "by_temperature_w_per_m_k": {"100 K": 0.381, "150 K": 0.495, "200 K": 0.574, "250 K": 0.632, "300 K": 0.674, "400 K": 0.728, "500 K": 0.759, "600 K": 0.778}, "notes_on_the_results": {"cautions": ["In this cell, some interpolated modes away from Γ are imaginary, and are left out."]}}, "dielectric_response": {"method": "Perturbation theory in r²SCAN+rVV10 by our DFT code, on a shifted 2×2×2 mesh, with the ions' part from the harmonic modes at Γ. One soft mode can dominate that part in a cell.", "known_error": "These weren't themselves checked against measurements. In 356 oxide cells both constants were a median 2% above those of a method in VASP, whose static constant erred by about 25% against measured oxides. That one was 1.6 to 1.8 times too high for five of nine films with much La or Zr, and only 0.4 to 0.6 of the four highest measured constants, those of Nb₂O₅, SrTa₂O₆, LaLuO₃ and a bismuth borate.", "electronic_dielectric_constant": 4.03, "static_dielectric_constant": 17.7, "mean_born_charges_e": {"La": 4.37, "O": -2.36, "Ta": 5.45, "Y": 4.08}}, "run_times": ["r²SCAN+rVV10 relaxation, perturbation theory with a field and Allen–Feldman sums in our DFT code (99 atoms): 451 s on 16 vCPUs (AMD EPYC)."]}